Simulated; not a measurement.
{"formula": "LaFe12O19", "space_group": "Cmcm", "property": "orbital make-up of the electronic states", "method": {"name": "r²SCAN+U (U = 2.5 eV on Fe), with Löwdin's projections of the states", "program": "our DFT code", "known_error": "In our tests on eleven compounds of Cr to Ni, VASP's U, which acts on other orbitals than our DFT code's, gave the d states 1 to 9 points more of the valence edge, in one made the lowest empty state another band's, and moved the d states' centre up by up to 0.4 eV and the anion's p down by up to 0.6 in the five where those were compared, while another choice of orbitals often changes a share by 10 to 60% of itself."}, "notes": ["Our DFT code projects the states on free atoms' orbitals, made orthogonal by Löwdin's method, and our own script averages over energy, so counts and shares are approximate.", "The remaining notes are on the crystal's structure and ground state.", "r²SCAN+U can choose the wrong magnetic order, or give one to a crystal that really has none."], "caution": "The crystal's structure or ground state is in some doubt; see the notes after the results.", "values": {"filled_shells": null, "shares_at_the_fermi_level_percent": null}, "structure": {"cell": {"a": 5.964, "b": 10.174, "c": 22.879}, "sites": [["La", "4c", 0, 0.359, 0.25], ["Fe", "4a", 0, 0, 0], ["Fe", "4c", 0, 0.0035, 0.25], ["Fe", "8f", 0, 0.1715, 0.1097], ["Fe", "8f", 0, 0.3284, 0.6897], ["Fe", "8f", 0, 0.3338, 0.527], ["Fe", "16h", 0.2485, 0.419, 0.1087], ["O", "4c", 0, 0.8198, 0.25], ["O", "8f", 0, 0.0027, 0.1546], ["O", "8f", 0, 0.154, 0.5553], ["O", "8f", 0, 0.3364, 0.0582], ["O", "8f", 0, 0.4975, 0.1531], ["O", "8g", 0.2159, 0.5802, 0.25], ["O", "16h", 0.2298, 0.0804, 0.0541], ["O", "16h", 0.2357, 0.258, 0.1563]], "relaxed_in": "r²SCAN+U (U = 2.5 eV on Fe)", "starting_structure": "a calculated one from the Materials Project"}, "ground_state": {"method": "r²SCAN+U", "program": "our DFT code", "energy_above_hull_meV_per_atom": 33, "magnetic_order": "ferrimagnetic"}, "notes_on_the_results": {"notes": ["A run for this analysis departs from the ground state's: a moment differs by 0.19 μB. So one of the two isn't converged, or they are in different states. For that reason its figures, which follow, don't count as the crystal's values. Filled states per atom, of the shells that this analysis covers, with their centre, and in brackets their mean energies around the 10% and the 90% mark: La 5d, 1.1 electrons at −4.90 eV (−7.59 to −3.13); La 4f, 0.2 electrons at −4.01 eV (−6.54 to −2.57); Fe 3d, 5.7 electrons at −7.26 eV (−8.87 to −3.43); O 2p, 5.2 electrons at −4.91 eV (−8.04 to −2.66). Energies are from the Fermi level, and states are counted down to −12 eV. A shell may have gaps between its marks, and a little weight in a distant band can pull either one far out. The d shell of La is wide enough to take in part of its neighbours' states, so its count can be too high. The f shell of La is empty in the free atom, so what is counted in it is mixed in from other states, and depends much on the projection. The U lowers the filled states of the shell that it acts on and raises the empty ones, so these figures depend on its size.", "A run for this analysis departs from the ground state's: a moment differs by 0.19 μB. So one of the two isn't converged, or they are in different states. For that reason its figures, which follow, don't count as the crystal's values. States at the Fermi level, per eV and per atom of each element: La 5d 0.007, La 4f 0.006, Fe 3d 0.593 and O 2p 0.044. So the states there are 88% Fe 3d, 10% O 2p and 1% in other orbitals. All the states, of both spins, per eV and atom: 0.252 at the Fermi level. Below it they average 0.105 over 0.3 eV and 0.021 over 1.5 eV, and above it 0.280 and 0.769. Within 1.5 eV of the Fermi level, and averaged over about 0.1 eV, that density is highest (1.74) at +1.10 eV, and stays above half of that from +0.78 to +1.28 eV. Unaveraged, it is under 0.002, as in a gap or a very light band, from about −1.73 to −0.23 eV. The U lowers the filled states of the shell that it acts on and raises the empty ones, so these figures depend on its size.", "The remaining notes are on the crystal's structure and ground state.", "The electrons with a U may settle in several states, and this is the lowest that a search found in this cell.", "The ground state's Fermi level lies about 0.1 eV above a gap of about 1.5 eV, with 2 electrons between them for every 64 atoms.", "The crystal comes out as a metal with its U, which suits insulators: a U favours moments, and an order of charges or orbitals that would open a gap can be missed."]}, "run_times": {"this_property": ["Our DFT code, r²SCAN+U single point with density of states (64 atoms, 147 k-points, 507-point k-mesh for the density of states, spin-polarised): 16 min on 16 vCPUs (AMD EPYC).", "Our DFT code, r²SCAN+U single point with density of states (64 atoms, 363 k-points, 507-point k-mesh for the density of states, spin-polarised): 38 min on 32 vCPUs (Intel Xeon).", "Together these used 25 vCPU-hours."]}}